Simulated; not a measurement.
{"formula": "La2CuAu", "space_group": "P2_1/m", "property": "electric field gradients and quadrupole couplings", "method": {"name": "r²SCAN", "program": "dft", "known_error": "These runs use's own PAW data, which differ from the ground state's."}, "notes": ["The gradients are for atoms at rest. Vzz is the tensor's principal value of largest size. A coupling is the size of eQVzz/h, for the isotope's tabulated quadrupole moment Q (Stone, IAEA, INDC(NDS)-0833, 2021). A site's number counts its element's sites in the structure's order.", "Spin–orbit coupling is left out, which can move the gradients at and beside Au. In our tests it moved some heavy elements' by next to nothing, and Bi's in Bi₂Se₃ by over half."], "caution": "Some of these results are doubtful; see the notes after them.", "structure": {"cell": {"a": 6.039, "b": 4.703, "c": 7.924, "beta": 109.48}, "sites": [["La", "2e", 0.2236, 0.25, 0.4332], ["La", "2e", 0.2337, 0.25, 0.9317], ["Cu", "2e", 0.6463, 0.25, 0.2896], ["Au", "2e", 0.6601, 0.25, 0.7872]], "relaxed_in": "r²SCAN", "starting_structure": "a calculated one from the Alexandria database"}, "values": {"sites": {"La1": {"Vzz_1e21_V_per_m2": -5.48, "asymmetry": 0.45, "isotope": "139La", "quadrupole_coupling_size_MHz": 27.3, "highest_NQR_line_MHz": 5.73}, "La2": {"Vzz_1e21_V_per_m2": -4.02, "asymmetry": 0.83, "isotope": "139La", "quadrupole_coupling_size_MHz": 20.0, "highest_NQR_line_MHz": 3.97}, "Cu": {"Vzz_1e21_V_per_m2": 3.91, "asymmetry": 0.05, "isotope": "63Cu", "quadrupole_coupling_size_MHz": 20.8, "highest_NQR_line_MHz": 10.4}, "Au": {"Vzz_1e21_V_per_m2": 21.9, "asymmetry": 0.01, "Vzz_axis": "along c", "isotope": "197Au", "quadrupole_coupling_size_MHz": 290, "highest_NQR_line_MHz": 145}}}, "ground_state": {"method": "r²SCAN", "program": "dft", "energy_above_hull_meV_per_atom": 18, "magnetic_order": "none"}, "notes_on_the_results": {"notes": ["By Löwdin's projections in the DFT code, Au's d orbitals hold 9.54 electrons, and dxy + dx²−y² − (dxz + dyz)/2 − dz² is −0.01, with z along the axis of Vzz. These counts move charge from anions to cations, so they compare only between sites with like neighbours, and to about 0.03 electron. A positive imbalance makes Vzz more positive, but uneven p orbitals, which aren't counted, often outweigh it.", "The gradient at Au is less sure than the known error says. Those of linear gold(I) were 11 to 38% too small, and those of square-planar gold(III) up to 1.9 mm/s off, most of all where the measured one is near zero.", "At La1, La2 and Cu, a coarser mesh of k-points may change the gradient by up to a quarter, or by 0.04 × 10²¹ V/m² where it is small.", "Where the asymmetry is near 1, Vzz's sign and axis say little.", "The remaining notes are on the crystal's structure and ground state.", "Another structure of this formula, one from OQMD in space group Pmn2_1, lies 6 meV per atom below the crystal."]}, "run_times": {"this_property": ["r²SCAN single point with electric field gradients (8 atoms, 1,920 k-points): 93 s on 16 vCPUs (Intel Xeon).", "r²SCAN single point with electric field gradients on a coarser k-mesh as a check (8 atoms, 864 k-points): 69 s on 4 vCPUs (Intel Xeon).", "r²SCAN single point (8 atoms, 420 k-points): 16 s on 16 vCPUs (AMD EPYC).", "Together these used 34 vCPU-minutes."]}}